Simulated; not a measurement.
{"formula": "Hf5Bi", "space_group": "Cmmm", "property": "Bader charges", "method": {"name": "r²SCAN, with Bader's analysis of the density", "program": "our DFT code", "known_error": "In our tests on over 100 crystals, our DFT code's and VASP's mean charges of an element differed by 0.01 e in the median, and by about 0.3 e at most, in perchlorates, where our DFT code's match a calculation with all the electrons."}, "notes": ["Sites are numbered by element in the order of the structure's list, and are given only where an element's atoms differ by 0.05 e or more.", "A Bader charge is not an oxidation state: in a salt it's usually smaller, and in an alloy it also counts how the atoms share the space.", "Our own script averages the atoms' charges, and gives any maximum of the density on a bond between two like atoms of a non-metal or metalloid to those atoms.", "Electrons between the atoms, as in an electride, count as an atom's unless the density has a maximum there.", "The values leave out spin–orbit coupling."], "values": {"mean_charges_e": {"Hf": 0.28, "Bi": -1.4}, "charges_of_unlike_sites_e": {"Hf1": 0.37, "Hf2": 0.31, "Hf3": 0.2}, "mean_basin_volumes_Å3": {"Hf": 20.8, "Bi": 30.9}}, "structure": {"cell": {"a": 4.384, "b": 14.223, "c": 4.334}, "sites": [["Hf", "2a", 0, 0, 0], ["Hf", "4i", 0, 0.329, 0], ["Hf", "4j", 0, 0.1731, 0.5], ["Bi", "2c", 0.5, 0, 0.5]], "relaxed_in": "r²SCAN", "starting_structure": "a calculated one from the Alexandria database"}, "ground_state": {"method": "r²SCAN", "program": "our DFT code", "energy_above_hull_meV_per_atom": 51, "magnetic_order": "none"}, "run_times": {"this_property": ["Our DFT code, r²SCAN single point with Bader charges (6 atoms, 672 k-points): 2.5 min on 4 vCPUs (Intel Xeon)."]}}